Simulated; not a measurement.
{"formula": "Pr2Mn2O3Se2", "space_group": "I4/mmm", "property": "effective masses", "method": {"name": "r²SCAN without spin–orbit coupling or phonons, as the bare bands' conductivity masses, averaged over each edge's carriers at 300 K", "program": "Our DFT code and BoltzTraP2 26.3.1", "known_error": "We have no test on magnets, whose masses depend strongly on the functional."}, "notes": ["A carrier's mass is the harmonic mean over directions.", "The distance to the next band is the least at one k-point, among the states within 0.1 eV of the edge.", "Real 4f levels, which are left out, can lie within the gap, and then take the place of a band edge.", "The moments are held in their order, which a real crystal may have lost at 300 K. Another order, even of nearly the same energy, can halve or double a heavy mass.", "Coordinates of k are in the reciprocal axes of the conventional cell.", "The remaining notes are on the crystal's structure and ground state.", "Pr is calculated as trivalent, with its 4f electrons held in the core, so their moment and levels are left out. Its PAW file is pslibrary's, regenerated with an added f projector that was set by agreement with VASP.", "Pr's filled 4f level can really lie above the anions' bands, and narrow the gap greatly.", "r²SCAN can choose the wrong magnetic order, or give one to a crystal that really has none."], "caution": "Some of these results are doubtful; see the notes after them.", "structure": {"cell": {"a": 4.085, "c": 19.135}, "sites": [["Pr", "4e", 0, 0, 0.1874], ["Mn", "4c", 0, 0.5, 0], ["O", "2a", 0, 0, 0], ["O", "4d", 0, 0.5, 0.25], ["Se", "4e", 0, 0, 0.4001]], "relaxed_in": "r²SCAN", "starting_structure": "a calculated one from the Materials Project"}, "values": {"electron_mass_mₑ": 0.86, "electron_masses_by_direction_mₑ": {"in the ab plane": 0.65, "along c": 2.3}, "electron_density_of_states_mass_mₑ": 1.1, "effective_density_of_conduction_states_at_300_K_per_cm3": 3e+19, "conduction_bottom_at": "zone-boundary point k = (0, 0, 1)", "distance_to_the_next_conduction_band_of_its_spin_eV": 0.96, "hole_mass_mₑ": 1.6, "hole_masses_by_direction_mₑ": {"in the ab plane": 1.1, "along c": 24}, "hole_density_of_states_mass_mₑ": 4.0, "effective_density_of_valence_states_at_300_K_per_cm3": 2e+20, "valence_top_at": "near k = (0.48, 0.14, 0)", "distance_to_the_next_valence_band_of_its_spin_eV": 0.74}, "ground_state": {"method": "r²SCAN", "program": "our DFT code", "energy_above_hull_meV_per_atom": 0, "magnetic_order_without_4f_moments": "antiferromagnetic"}, "notes_on_the_results": {"notes": ["The gap of these bands, 1.30 eV, is well under HSE06's, 2.49, but HSE06 can overstate the gaps of such compounds, so either may be the nearer.", "The remaining notes are on the crystal's structure and ground state.", "Without a U, the gap in r²SCAN of a compound with moments on an open d shell can be several times too narrow."]}, "run_times": {"this_property": ["Our DFT code, r²SCAN single point with band energies, 5 runs (9 atoms, 243 k-points, spin-polarised): from 12 s (bands at 79 k-points) to 22 s (bands at 320 k-points) on 16 vCPUs (AMD EPYC), summing to 81 s.", "Our DFT code, r²SCAN single point with band energies (9 atoms, 243 k-points, bands at 1 k-point, spin-polarised): 18 s on 4 vCPUs (AMD EPYC).", "BoltzTraP2, band interpolation and Boltzmann transport (9 atoms, 4 bands, 560 irreducible k-points): 8 s on 4 vCPUs (AMD EPYC).", "Together these used 23 vCPU-minutes."]}}